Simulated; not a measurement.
{"formula": "RbPdScCl6", "space_group": "P312", "property": "band gap", "method": {"name": "HSE06, without phonons or spin–orbit coupling", "program": "dft", "known_error": "In our one test on a magnet of a 4d or 5d metal HSE06's gap was about 2 eV wider than the measured one, and in 44 magnetic insulators of 3d metals it missed by 0.7 eV on average."}, "notes": ["The least direct gap is taken within one spin.", "HSE06's band edges were sought on its k-mesh, at points where the ground state's bands lie at or near their edges, and where its own levels pointed to a narrower gap. So a place that symmetry doesn't fix is usually taken from those bands, and is only rough.", "Excitations within a partly filled d shell can absorb light far below this gap.", "Coordinates of k are in the reciprocal axes of the conventional cell.", "The remaining notes are on the crystal's structure and ground state.", "r²SCAN+rVV10 can choose the wrong magnetic order, or give one to a crystal that really has none."], "caution": "The crystal's structure or ground state is in some doubt; see the notes after the results.", "structure": {"cell": {"a": 6.442, "c": 7.317}, "sites": [["Rb", "1a", 0, 0, 0], ["Pd", "1d", "1/3", "2/3", 0.5], ["Sc", "1f", "2/3", "1/3", 0.5], ["Cl", "6l", 0.3659, 0.0037, 0.6963]], "relaxed_in": "r²SCAN+rVV10", "starting_structure": "a calculated one from the Alexandria database"}, "values": {"band_gap_eV": 2.65, "gap_type": "between opposite spins", "valence_top_at": "near k = (0, 0, 0.21)", "conduction_bottom_at": "near k = (0.66, −0.32, 0.33)", "least_direct_gap_eV": 3.49, "least_direct_gap_at": "near k = (0.66, −0.33, 0.13)"}, "ground_state": {"method": "r²SCAN+rVV10", "program": "dft", "energy_above_hull_meV_per_atom": 62, "band_gap_eV": 1.45, "magnetic_order": "ferromagnetic", "kind_of_order_is_decided_in_this_method": false}, "notes_on_the_results": {"notes": ["The valence top is in the majority spin, and the conduction bottom in the other.", "The remaining notes are on the crystal's structure and ground state.", "The magnetic order is undecided, since the lowest states are too close to rank with confidence."]}, "run_times": {"this_property": ["HSE06 single point with band energies (9 atoms, 48 k-points, bands at 6 k-points, spin-polarised): 90 s on 16 vCPUs (Intel Xeon)."]}}